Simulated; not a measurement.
{"series": "On bare hexagonal La₂O₃(0001), one La atom takes one acac after another", "what_changes": "their number", "about": "These values are gathered from the members' own records, and the series may have further members that aren't given here. A pair of members is compared in the methods that have both. The methods disagree on it if two put it in opposite orders, each by more than any stated margin, and it's otherwise too close to tell if one is within that margin. Signs are counted likewise. A percentage is null where the mean size is within the margin. Agreement between methods doesn't show that they're right.", "quantities": [{"quantity": "the energy to take up the last ligand from its acid, in eV", "methods_and_checks": ["A model of a step in thermal atomic layer etching. Materials and reagents are varied systematically, so this pair needn't be a known or workable etch. Each value is the energy of its equation's right side less the left, so a large positive one is a very unfavourable step. What isn't in square brackets is a gas. Each gas is the one written molecule, though some would condense or form dimers, as those of Al and Ga do strongly. Plane-wave PAW DFT, with no zero-point terms. Learned potentials proposed the structures, r²SCAN+rVV10 converged them, and any other method is a single point on those. RPBE has no dispersion term, so can put a state that dispersion binds, as it does a large adsorbed molecule, far too high. This sort missed our check against whether acetylacetone etches oxide powders continuously, a little or not at all, which tests only an order. Over 9 cases, the energy of an atom's whole removal from one flat face in r²SCAN+rVV10 put 7 of 20 like pairs (35%) in the measured order, where the mark was 75% and chance gives 50%. So these energies alone don't tell which oxides an acid etches. No other acid was tested. Split afterwards, 4 of 6 pairs of one valence were right, but only 3 of the other 14. The likely reason is that these energies lack the entropy of the gas that is used up, and so favour a metal that takes more ligands. With two or more ligands on the atom, one search alone can miss a far lower form. "], "members": [{"member": "1", "note": "[surface] + Hacac → [La with 1 acac, 1 H]. acac is acetylacetonate.", "r²SCAN+rVV10": -1.94, "HSE06-D3(BJ)": -2.06, "rev-vdW-DF2": -1.58, "RPBE": -0.34, "ωB97M-V": -2.03}, {"member": "2", "note": "[La with 1 acac, 1 H] + Hacac → [La with 2 acac, 2 H]. acac is acetylacetonate. Its own record lists a doubt.", "r²SCAN+rVV10": -2.27, "HSE06-D3(BJ)": -2.37, "rev-vdW-DF2": -1.94, "RPBE": -0.63, "ωB97M-V": -2.46}, {"member": "3", "note": "[La with 2 acac, 2 H] + Hacac → [La with 3 acac, 3 H]. With 3 acac, 1 of the surface's own O has changed site. That state's energy includes this, on which the methods can differ much. acac is acetylacetonate. By a learned potential, the surface with 3 acac on its La atom and 3 H on its O atoms is metastable by about 0.3 eV. Its own record lists a doubt.", "r²SCAN+rVV10": -2.21, "HSE06-D3(BJ)": -2.32, "rev-vdW-DF2": -1.82, "RPBE": -0.16, "ωB97M-V": -2.44}], "agreement": {"margin": 0.03, "all methods but RPBE": {"on_each_member's_sign": {"agree": 3, "disagree": 0}, "on_each_pair's_order": {"agree": 2, "disagree": 0, "too_close_to_tell": 1}}, "all methods": {"on_each_member's_sign": {"agree": 3, "disagree": 0}, "on_each_pair's_order": {"agree": 1, "disagree": 1, "too_close_to_tell": 1}}, "HSE06-D3(BJ) against r²SCAN+rVV10": {"on_each_member's_sign": {"agree": 3, "disagree": 0}, "on_each_pair's_order": {"agree": 3, "disagree": 0}, "mean_difference": -0.11, "mean_absolute_difference_as_percent_of_the_mean_size": 5.1, "mean_absolute_difference_in_changes_between_members_as_percent_of_their_mean_size": 6.1}, "rev-vdW-DF2 against r²SCAN+rVV10": {"on_each_member's_sign": {"agree": 3, "disagree": 0}, "on_each_pair's_order": {"agree": 3, "disagree": 0}, "mean_difference": 0.36, "mean_absolute_difference_as_percent_of_the_mean_size": 16.8, "mean_absolute_difference_in_changes_between_members_as_percent_of_their_mean_size": 18.2}, "ωB97M-V against r²SCAN+rVV10": {"on_each_member's_sign": {"agree": 3, "disagree": 0}, "on_each_pair's_order": {"agree": 2, "disagree": 0, "too_close_to_tell": 1}, "mean_difference": -0.17, "mean_absolute_difference_as_percent_of_the_mean_size": 7.9, "mean_absolute_difference_in_changes_between_members_as_percent_of_their_mean_size": 42.4}, "RPBE against r²SCAN+rVV10": {"on_each_member's_sign": {"agree": 3, "disagree": 0}, "on_each_pair's_order": {"agree": 2, "disagree": 1}, "mean_difference": 1.76, "mean_absolute_difference_as_percent_of_the_mean_size": 82.4, "mean_absolute_difference_in_changes_between_members_as_percent_of_their_mean_size": 136.4}}}]}